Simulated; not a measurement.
{"formula": "VW4O12", "space_group": "Fmmm", "property": "magnetic ground state among collinear orders", "method": {"name": "r²SCAN+U (U = 1 eV on V and 3 eV on W)", "program": "dft", "known_error": "On oxides and halides with a U in our tests, it told rightly whether a magnet has a net moment or is an antiferromagnet in 158 of 184, missed measured ordered moments by 0.3 μB on average, and gave an order to 10 of 11 that really have none. Its competing phases and elements may have used one too. Put on one zero, their energies agreed within 0.13 meV per atom in nine of ten, but about one magnetic run in fifty ended in another state."}, "notes": ["The moments are spins alone, and a site's is that within a sphere whose radius is about 0.4 of its atom's shortest bond. That holds only a third to three quarters of a 4d or 5d ion's spin.", "A label such as W1 counts that element's sites, in the structure's order.", "The values with spin–orbit coupling rest on a further run, with no atom moved and the spins started along c. All the others leave it out.", "The magnetic orders were compared without spin–orbit coupling, which is strong on W, and can change which is lowest.", "With a U, an order of the d orbitals can distort a crystal far more than it really does."], "caution": "Some of these results are doubtful; see the notes after them.", "structure": {"cell": {"a": 7.252, "b": 10.361, "c": 11.047}, "sites": [["V", "4a", 0, 0, 0], ["W", "8d", 0.25, 0, 0.25], ["W", "8e", 0.25, 0.25, 0], ["O", "8h", 0, 0.3063, 0], ["O", "8i", 0, 0, 0.2993], ["O", "32p", 0.1804, 0.1213, 0.1158]], "relaxed_in": "r²SCAN+U (U = 1 eV on V and 3 eV on W)", "starting_structure": "a calculated one from the Alexandria database"}, "values": {"magnetic_order": "antiferromagnetic", "kind_of_order_is_decided_in_this_method": false, "net_moment_μB_per_formula_unit": 0.0, "site_moments_μB": {"V": [1.83, -1.83], "W1": [0.55, -0.55], "O2": [0.09, -0.09]}, "with_spin_orbit": {"sizes_of_spin_moments_μB": {"V": 1.83, "W": {"from": 0.0, "to": 0.53}}}, "without_it_on_the_same_k_points": {"sizes_of_spin_moments_μB": {"V": 1.83, "W": {"from": 0.0, "to": 0.55}}}, "list_of_orders": [{"order": "the ground state's order (spins opposed in none of the V–W1 pairs at 3.30 Å, none of the W1–W1 pairs at 3.63 Å and all at 5.19 Å)", "energy_meV_per_magnetic_atom": -5.8}, {"order": "parallel spins", "energy_meV_per_magnetic_atom": 0}, {"order": "spins opposed in all of the V–W1 pairs at 3.30 Å, none of the W1–W1 pairs at 3.63 Å and all at 5.19 Å", "energy_meV_per_magnetic_atom": 17.4}, {"order": "V opposed to W (spins opposed in all of the V–W2 pairs at 3.17 Å, all of the V–W1 pairs at 3.30 Å, none of the W1–W1 pairs at 3.63 Å and none at 5.19 Å)", "energy_meV_per_magnetic_atom": 27}]}, "ground_state": {"method": "r²SCAN+U", "program": "dft", "energy_above_hull_meV_per_atom": 98}, "notes_on_the_results": {"notes": ["By their coarse meshes of k-points, the list's energies can be several meV off.", "The crystal's relaxation began in space group I4/mmm with 17 atoms in the primitive cell, and didn't keep that symmetry.", "The magnetic order is undecided, since the lowest states are too close to rank with confidence. One of them has a net moment of 5.0 μB per formula unit, and the values are for another. Spins are parallel out to 3.63 Å, and opposed in all of the W1–W1 pairs at 5.18 Å and in none at 5.52 Å. The spins form alternating (010) layers, 5.2 Å apart. In the usual tetragonal axes of the undistorted crystal, they are (110) layers. The pairs that O bridges at over 140° are W–O–W at 3.63 Å (147°), all parallel.", "This is the lowest state found from 21 collinear starts. The list's distances and energies, per magnetic atom, are from rougher runs with fewer k-points, on one structure close to the final one. With the two compared states relaxed and with the full k-points, this state lies 2.3 meV per magnetic atom below parallel spins. The list leaves out further states, from +23 up. The atoms that count as magnetic here are all of the V and half of the W.", "The starting structure's symmetry leaves electrons in a partly filled degenerate level, so strains that split it were tried too, and led to this state. Parallel spins weren't found with the same distortion, so the small difference between the two may hold more than a coupling of the spins.", "The electrons with a U may settle in several states, and this is the lowest that a search found in this cell. The orbitals with a U have less symmetry than the starting structure, and the atoms were free to follow.", "The crystal comes out as a metal with its U, which suits insulators: a U favours moments, and an order of charges or orbitals that would open a gap can be missed."]}}